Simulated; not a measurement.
{"formula": "InGa2MoO6", "space_group": "C2/c", "property": "band gap", "method": {"name": "HSE06, without phonons or spin–orbit coupling", "program": "dft", "known_error": "In our one test on a magnet of a 4d or 5d metal HSE06's gap was about 2 eV wider than the measured one, and in 44 magnetic insulators of 3d metals it missed by 0.7 eV on average."}, "notes": ["HSE06 with spin–orbit coupling isn't set up here for magnets.", "Spin–orbit coupling, which is left out, may change this gap.", "An atomic sphere holds only a third to three quarters of a 4d or 5d ion's spin.", "Coordinates of k are in the reciprocal axes of the conventional cell.", "The remaining notes are on the crystal's structure and ground state.", "The gap in r²SCAN+U may be too narrow, but a U on Mo or W can also open a gap in a crystal that is really a metal.", "r²SCAN+U can choose the wrong magnetic order, or give one to a crystal that really has none."], "caution": "Some of these results are doubtful; see the notes after them.", "structure": {"cell": {"a": 9.703, "b": 9.253, "c": 5.492, "beta": 99.87}, "sites": [["In", "4e", 0, 0.0945, 0.25], ["Ga", "8f", 0.1888, 0.4103, 0.3001], ["Mo", "4e", 0, 0.7248, 0.25], ["O", "8f", 0.1147, 0.093, 0.6302], ["O", "8f", 0.1163, 0.258, 0.1121], ["O", "8f", 0.1373, 0.4258, 0.6109]], "relaxed_in": "r²SCAN+U (U = 2.7 eV on Mo)", "starting_structure": "a calculated one from the Alexandria database"}, "values": {"band_gap_eV": 1.56, "gap_type": "indirect", "valence_top_at": "zone-boundary point k = (1, 0, −0.5)", "conduction_bottom_at": "Γ", "least_direct_gap_eV": 1.9, "least_direct_gap_at": "Γ", "band_gap_with_spin_orbit_eV": null, "sizes_of_the_largest_moments_within_atomic_spheres_μB": {"Mo": 1.76}}, "ground_state": {"method": "r²SCAN+U", "program": "dft", "energy_above_hull_meV_per_atom": 17, "band_gap_eV": 1.44, "magnetic_order": "antiferromagnetic"}, "notes_on_the_results": {"notes": ["HSE06 can hold up moments and open a false gap in a compound of a 4d or 5d metal that is really a metal, as many ruthenates and molybdates are."]}, "run_times": {"this_property": ["HSE06 single point with band energies (20 atoms, 36 k-points, bands at 4 k-points, spin-polarised): 86 s on 16 vCPUs (AMD EPYC).", "PBEsol+U single point (20 atoms, 12 k-points, spin-polarised): 10 s on 4 vCPUs (AMD EPYC).", "HSE06 single point (20 atoms, 36 k-points, spin-polarised): 2.4 min on 16 vCPUs (AMD EPYC).", "Together these used 63 vCPU-minutes."]}}